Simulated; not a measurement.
{"formula": "Sr2HgSbAs", "space_group": "Cmc2_1", "property": "band gap", "method": {"name": "HSE06, without phonons or spin–orbit coupling, but for the values that name the coupling", "program": "dft", "known_error": "In our tests on 27 semiconductors to which it gave under 1 eV, HSE06 missed the measured gap by 0.2 eV on average."}, "notes": ["The change that spin–orbit coupling makes to the gap is from HSE06 made self-consistent with it.", "In our tests on 16 gaps under 4 eV, HSE06 with the coupling was 0.2 eV narrower than measured on average, and it can be 1 eV narrower in an ionic crystal.", "The remaining notes are on the crystal's structure and ground state.", "The ground state's two gaps alone don't show whether spin–orbit coupling has inverted the bands."], "caution": "Some of these results are doubtful; see the notes after them.", "structure": {"cell": {"a": 4.603, "b": 16.869, "c": 7.909}, "sites": [["Sr", "4a", 0, 0.0328, 0], ["Sr", "4a", 0, 0.2173, 0.3761], ["Hg", "4a", 0, 0.4071, 0.1664], ["Sb", "4a", 0, 0.4248, 0.7898], ["As", "4a", 0, 0.1722, 0.7552]], "relaxed_in": "r²SCAN+rVV10", "starting_structure": "a calculated one from the Open Quantum Materials Database"}, "values": {"band_gap_eV": 0.46, "gap_type": "direct", "valence_top_at": "Γ", "conduction_bottom_at": "Γ", "least_direct_gap_eV": 0.46, "band_gap_with_spin_orbit_eV": 0.34, "least_direct_gap_with_spin_orbit_eV": 0.34}, "ground_state": {"method": "r²SCAN+rVV10", "program": "dft", "energy_above_hull_meV_per_atom": 3, "band_gap_eV": 0.2, "band_gap_with_spin_orbit_eV": 0.13, "magnetic_order": "none"}, "notes_on_the_results": {"notes": ["In so narrow a gap the coupling may have inverted the bands, which this calculation doesn't check."]}, "run_times": {"this_property": ["HSE06 single point (10 atoms, 48 k-points): 12 s on 16 vCPUs (AMD EPYC).", "HSE06 single point with band energies, 3 runs (10 atoms): from 18 s (45 k-points, bands at 2 k-points) to 48 s (45 k-points, bands at 5 k-points) on 16 vCPUs, summing to 1.8 min.", "HSE06+SOC single point (10 atoms, 45 k-points): 5.0 min on 16 vCPUs (Intel Xeon).", "HSE06+SOC single point with band energies (10 atoms, 45 k-points, bands at 5 k-points): 3.1 min on 32 vCPUs (Intel Xeon).", "Together these used 3.5 vCPU-hours."]}}